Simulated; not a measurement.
{"formula": "Ta2Nb5Au", "space_group": "I4/mmm", "property": "Bader charges", "method": {"name": "r²SCAN, with Bader's analysis of the density", "program": "our DFT code", "known_error": "In our tests on over 100 crystals, our DFT code's and VASP's mean charges of an element differed by 0.01 e in the median, and by about 0.3 e at most, in perchlorates, where our DFT code's match a calculation with all the electrons."}, "notes": ["Sites are numbered by element in the order of the structure's list, and are given only where an element's atoms differ by 0.05 e or more.", "A Bader charge is not an oxidation state: in a salt it's usually smaller, and in an alloy it also counts how the atoms share the space.", "Our own script averages the atoms' charges, and gives any maximum of the density on a bond between two like atoms of a non-metal or metalloid to those atoms.", "Electrons between the atoms, as in an electride, count as an atom's unless the density has a maximum there.", "The values leave out spin–orbit coupling."], "values": {"mean_charges_e": {"Ta": -0.03, "Nb": 0.33, "Au": -1.58}, "charges_of_unlike_sites_e": {"Nb1": 0.16, "Nb2": 0.37}, "mean_basin_volumes_Å3": {"Ta": 18.4, "Nb": 16.6, "Au": 22.2}}, "structure": {"cell": {"a": 6.581, "c": 6.561}, "sites": [["Ta", "4c", 0, 0.5, 0], ["Nb", "2a", 0, 0, 0], ["Nb", "8f", 0.25, 0.25, 0.25], ["Au", "2b", 0, 0, 0.5]], "relaxed_in": "r²SCAN", "starting_structure": "a calculated one from the Alexandria database"}, "ground_state": {"method": "r²SCAN", "program": "our DFT code", "energy_above_hull_meV_per_atom": 48, "magnetic_order": "none"}, "run_times": {"this_property": ["Our DFT code, r²SCAN single point with Bader charges (8 atoms, 9×9×9 k-mesh): 20 s on 4 vCPUs (AMD EPYC)."]}}